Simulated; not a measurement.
{"formula": "Al6(BO3)5F3", "space_group": "P6_3/m", "property": "Bader charges", "method": {"name": "r²SCAN, with Bader's analysis of the density", "program": "our DFT code", "known_error": "In our tests on over 100 crystals, our DFT code's and VASP's mean charges of an element differed by 0.01 e in the median, and by about 0.3 e at most, in perchlorates, where our DFT code's match a calculation with all the electrons."}, "notes": ["A Bader charge is not an oxidation state: in a salt it's usually smaller, and in an alloy it also counts how the atoms share the space.", "Our own script averages the atoms' charges, and gives any maximum of the density on a bond between two like atoms of a non-metal or metalloid to those atoms.", "The remaining notes are on the crystal's structure and ground state.", "The gap in r²SCAN is typically 20 to 30% too narrow, by our tests."], "values": {"mean_charges_e": {"Al": 2.61, "B": 2.43, "O": -1.67, "F": -0.9}, "mean_basin_volumes_Å3": {"Al": 3.2, "B": 1.5, "O": 13.2, "F": 11.7}}, "structure": {"cell": {"a": 8.558, "c": 8.172}, "sites": [["Al", "12i", 0.0152, 0.3525, 0.0753], ["B", "4f", "1/3", "2/3", 0.5543], ["B", "6h", 0.2335, 0.231, 0.25], ["O", "6h", 0.3029, 0.1167, 0.25], ["O", "12i", 0.0884, 0.8035, 0.1017], ["O", "12i", 0.1501, 0.561, 0.5545], ["F", "6h", 0.1128, 0.5001, 0.25]], "relaxed_in": "r²SCAN", "starting_structure": "a measured one from the Crystallography Open Database"}, "ground_state": {"method": "r²SCAN", "program": "our DFT code", "energy_above_hull_meV_per_atom": 0, "magnetic_order": "none"}, "run_times": {"this_property": ["Our DFT code, r²SCAN single point with Bader charges (58 atoms, 5×5×5 k-mesh): 39 s on 16 vCPUs (AMD EPYC)."]}}